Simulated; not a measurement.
{"formula": "BaPdSi", "space_group": "P2_13", "property": "relaxed structure and formation energy", "method": {"name": "r²SCAN", "program": "dft", "known_error": "On alloys and other crystals with few anions or none in our tests, it missed measured formation enthalpies by 0.05 eV per atom and volumes by 1.5% on average."}, "notes": ["A learned potential took the relaxation's first steps, and DFT finished it. No distortion of lower symmetry was looked for, except any that an order of spins or orbitals brings, so the crystal may be unstable against one.", "The hull is built from a list of measured and predicted phases of these elements, in the same method. Most of those were relaxed by a learned potential and then loosely by DFT, which in a few left the potential's cell as it was.", "In our tests the cohesive energies of 22 transition metals missed by 0.4 eV per atom on average, and a compound carries its elements' errors in proportion.", "The states at the Fermi level are averaged over about 0.1 eV."], "caution": "Some of these results are doubtful; see the notes after them.", "values": {"formation_energy_eV_per_atom": -0.803, "energy_above_hull_meV_per_atom": 0, "cohesive_energy_eV_per_atom": 4.41, "band_gap_eV": 0.0, "states_at_fermi_level_per_eV_per_atom": 0.22, "unenhanced_sommerfeld_coefficient_mJ_per_K2_per_mol_of_atoms": 0.52, "density_g_per_cm3": 6.0, "volume_Å3_per_atom": 25.1, "magnetic_order": "none", "dimensions_of_bonding": 3, "is_polar": false, "nearest_neighbours_Å": {"Pd–Si": 2.4, "Ba–Pd": 3.11}, "neighbours": {"Ba": "4 Pd (1 at 3.11 and 3 at 3.45 Å) and 4 Si (1 at 3.38 and 3 at 3.52 Å) [3 more Si at 3.74 Å]", "Pd": "3 Si at 2.40 Å and 4 Ba (1 at 3.11 and 3 at 3.45 Å)", "Si": "3 Pd at 2.40 Å and 4 Ba (1 at 3.38 and 3 at 3.52 Å) [3 more Ba at 3.74 Å]"}, "lowest_mixture_of_other_formulas": [{"formula": "Ba4Pd4Si3", "space_group": "C2/c", "share_of_atoms": 0.611, "formation_energy_eV_per_atom": -0.686, "structure_is_by_analogy": true}, {"formula": "BaPd2Si2", "space_group": "C2/c", "share_of_atoms": 0.278, "formation_energy_eV_per_atom": -0.771, "structure_is_by_analogy": true}, {"formula": "BaSi", "space_group": "Cmcm", "share_of_atoms": 0.111, "formation_energy_eV_per_atom": -0.531, "structure_is_from": "the Materials Project"}], "energy_above_that_mixture_meV_per_atom": -111}, "structure": {"cell": {"a": 6.703}, "sites": [["Ba", "4a", 0.1132, 0.1132, 0.1132], ["Pd", "4a", 0.845, 0.845, 0.845], ["Si", "4a", 0.4047, 0.4047, 0.4047]], "relaxed_in": "r²SCAN", "before_relaxation": {"source": "a calculated one from the Materials Project", "space_group": "P2_13", "cell": {"a": 6.72}, "sites": [["Ba", "4a", 0.1151, 0.1151, 0.1151], ["Pd", "4a", 0.8446, 0.8446, 0.8446], ["Si", "4a", 0.4051, 0.4051, 0.4051]]}}, "notes_on_the_results": {"notes": ["The formation energy is relative to bcc Ba, fcc Pd (ferromagnetic in r²SCAN, unlike the real metal; the moments lower it by about 10 meV per atom) and diamond Si.", "Learned potentials relaxed some other structures of this formula and put them higher, and DFT didn't calculate them, so one may still be lower. The nearest is in space group P2_1/c, and is estimated to lie about 25 meV per atom higher.", "The relaxed crystal is itself among the listed phases, one from the Materials Project, and the Materials Project or the COD lists a sample in its space group.", "No lower state came from starting with parallel spins.", "It has no gap, as the valence and conduction bands overlap, by at least 0.65 eV."]}, "run_times": {"relaxation_and_ground_state": ["r²SCAN single point, 5 runs (12 atoms): from 6 s (108 k-points, light settings) to 28 s (108 k-points, spin-polarised, light settings) on 4 vCPUs (AMD EPYC), summing to 87 s.", "r²SCAN relaxation (12 atoms, 128 k-points, 4 steps): 22 s on 16 vCPUs (AMD EPYC).", "r²SCAN single point with band energies, 2 runs (12 atoms, 250 k-points): 16 s (bands at 58 k-points) and 28 s (bands at 163 k-points) on 16 vCPUs.", "r²SCAN single point with band energies (12 atoms, 250 k-points, bands at 9 k-points): 17 s on 4 vCPUs (AMD EPYC).", "Together these used 25 vCPU-minutes."]}}